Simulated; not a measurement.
{"formula": "Sr3CuSb2O9", "space_group": "C2/m", "property": "magnetic ground state among collinear orders", "method": {"name": "r²SCAN+U (U = 3 eV on Cu)", "program": "dft", "known_error": "It can choose the wrong order, or give one to a crystal that really has none, and on three antiferromagnets of divalent Cu in our tests, r²SCAN with a U made the strongest coupling 1.3 to 1.9 times the measured one. Its competing phases and elements may have used any of our builds. Put on one zero, their energies agreed within 0.13 meV per atom in nine of ten, but about one magnetic run in fifty ended in another state."}, "notes": ["The moments are spins alone, and a site's is that within a sphere whose radius is about 0.4 of its atom's shortest bond.", "A label such as O3 counts that element's sites, in the structure's order.", "The values with spin–orbit coupling rest on a further run, with no atom moved and the spins started along c. All the others leave it out.", "In our tests on ten oxides and oxychlorides of divalent Cu, the gap in r²SCAN with a U missed measured ones by 0.4 eV on average, and was from 1.0 too narrow to 0.4 too wide.", "With a U, an order of the d orbitals can distort a crystal far more than it really does."], "caution": "Some of these results are doubtful; see the notes after them.", "structure": {"cell": {"a": 9.707, "b": 5.688, "c": 6.965, "beta": 92.54}, "sites": [["Sr", "2a", 0, 0, 0], ["Sr", "4i", 0.3363, 0, 0.3459], ["Cu", "2c", 0, 0, 0.5], ["Sb", "4i", 0.3259, 0, 0.8267], ["O", "2b", 0, 0.5, 0], ["O", "4e", 0.25, 0.25, 0], ["O", "4i", 0.1458, 0, 0.6951], ["O", "8j", 0.1029, 0.2567, 0.3334]], "relaxed_in": "r²SCAN+U (U = 3 eV on Cu)", "starting_structure": "a calculated one from the Alexandria database"}, "values": {"magnetic_order": "antiferromagnetic", "kind_of_order_is_decided_in_this_method": true, "net_moment_μB_per_formula_unit": 0.0, "site_moments_μB": {"Cu": [0.75, -0.75], "O3": [0.04, -0.04]}, "with_spin_orbit": {"sizes_of_spin_moments_μB": {"Cu": 0.75}}, "without_it_on_the_same_k_points": {"sizes_of_spin_moments_μB": {"Cu": 0.75}}, "list_of_orders": [{"order": "the ground state's order (spins opposed in all of the Cu–Cu pairs at 5.63 Å and none at 6.97 Å)", "energy_meV_per_magnetic_atom": -9.4}, {"order": "spins opposed in all of the Cu–Cu pairs at 5.63 Å and all at 6.97 Å", "energy_meV_per_magnetic_atom": -9.1}, {"order": "spins opposed in half of the Cu–Cu pairs at 5.63 Å and all at 6.97 Å", "energy_meV_per_magnetic_atom": -8.6}, {"order": "spins opposed in half of the Cu–Cu pairs at 5.63 Å and none at 6.97 Å", "energy_meV_per_magnetic_atom": -8.0}, {"order": "parallel spins", "energy_meV_per_magnetic_atom": 0}]}, "ground_state": {"method": "r²SCAN+U", "program": "dft", "energy_above_hull_meV_per_atom": 43}, "notes_on_the_results": {"notes": ["By their coarse meshes of k-points, the list's energies can be several meV off.", "The crystal's relaxation began in space group P-3m1 with 15 atoms in the primitive cell, and didn't keep that symmetry.", "Spins are opposed in all of the Cu–Cu pairs at 5.63 Å and in none at 5.69 Å. The spins form alternating (100) layers, 4.8 Å apart.", "This is the lowest state found from seven collinear starts. The list's distances and energies, per Cu, are from rougher runs with fewer k-points, on the structure relaxed from parallel spins. With the full k-points, and relaxed only where that promised a gain, this state lies 9.5 meV per Cu below parallel spins. Relaxing this order promised next to no gain, so its structure is the one to which the parallel start relaxed. The list leaves out further states, from −2.0 up.", "The electrons with a U may settle in several states, and this is the lowest that a search found in this cell. The orbitals with a U have less symmetry than the starting structure, and the atoms were free to follow. A run that starts from free atoms' orbitals, with high parallel spins, ends instead in a metal. That lies 13 meV per atom above the lowest state that a search of the orbitals finds, with both on a starting guess that a learned potential had relaxed and DFT hadn't."]}}